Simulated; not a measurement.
{"fragment": "CH2", "formula": "CH2", "covered_by": "CH3*, 14 in the cell, or 8.8 a nm²", "face": "MnP-type RhSi(011)", "about": "Part of a network of reactions for the thermal atomic layer deposition of RhSi on itself. The slab was cut from the crystal at rev-vdW-DF2's lattice (a = 5.570, b = 3.107, c = 6.393 Å), and is 7.0 Å thick, with its lowest 50% of atoms held and Si outermost. In rev-vdW-DF2 it had the lowest surface energy of 38 endings of 9 low-index faces that aren't polar, each in its smallest cell, at chemical potentials midway between those of the film's equilibria with its two neighbouring solids. In rev-vdW-DF2's tests of this slab with Cl, CO and an adatom, a finer k-mesh than the energies' moved an energy of adsorption by up to 0.02 eV (1.2%), and more held layers by 0.05 eV (3.8%), where the percentages are of those energies' mean size. The film is taken to be this form of the crystal, though it may grow in another, or be amorphous.", "method": "Plane-wave PAW DFT in our DFT code. rev-vdW-DF2 made the structures and vibrations, from starts that learned potentials proposed, and r²SCAN+rVV10, optB88-vdW and RPBE are single points on those structures. optB88-vdW is close kin to rev-vdW-DF2, so their agreement shows little. RPBE has no dispersion, so it binds large fragments too weakly, to the slab and to each other. A star marks what is adsorbed. Energies are electronic, with no zero-point energy unless they say so. PET-MAD ran with D3 dispersion. The slab is Rh48Si48, with its lowest 48 atoms held, in a cell of 1.58 nm² by 22.5 Å, with a dipole correction. Its k-mesh is 2×2 shifted for structures and 2×2 shifted for energies, which are extrapolated from a Gaussian smearing of 0.2 eV. Each energy had a search for lower electronic states. rev-vdW-DF2's also tested for a magnet, and the other methods have spin only where it found one. In a bond or a structure the slab's atoms are marked (s) and the layer's (l), and z is from the slab's highest atom under the layer alone. Atoms count as bonded within 1.22 times the sum of their covalent radii plus 0.1 Å, and hollows of different stacking aren't told apart. Wavenumbers are with the slab held still, so by the reduced mass the stretch of a bond to one of its atoms is too low, by up to about half where that atom is much the lighter. The layer is held still too, so the stretch of a heavy atom's bond to one of its light atoms can be several times too low. The layer's copies are spectators, and whatever the equation names is added to them. Every structure has that same count, which stay whole on the slab but are arranged anew, and its energy is taken against the layer alone, as its own search arranged it, which needn't be the lowest way. What is added can squeeze the spectators into the rest of a small cell, which can cost more than on a wide face at this coverage. Only a metal atom that is added, bare or in a complex, may bond to spectators, and not if one of its ligands is their like. Any other bond to one counts as another species, and so as another step. Whether such a layer would form, or last at a process's temperature, isn't tested here.", "the_layer_alone_in_rev-vdW-DF2": {"copies_by_their_bonds": {"C to 1 Si": 8, "C to 1 Rh": 4, "C to 2 Rh; H to 1 Rh": 1, "C to 2 Rh": 1}}, "known_errors": ["Against 9 binding energies of H, O and small molecules on Ru, Rh and Ir, derived from measurements, the mean absolute error was 0.33 eV (29% of the mean size) in rev-vdW-DF2, 0.49 (43%) in r²SCAN+rVV10, 0.33 (29%) in optB88-vdW and 0.29 (25%) in RPBE. In rev-vdW-DF2, all of them were too strong. RPBE's error is mostly that of NH₃ and two alkanes, which it binds too weakly or not at all. In rev-vdW-DF2, 7 differences between them of over 0.2 eV (0.61 on average) were 25% off, and 100% had the right sign. So rev-vdW-DF2 missed our pass mark (0.2 eV and 25%, with differences under 50% off and 85% right in sign). Trends between faces are barely tested. No measured case had a halogen, a precursor or a large ligand, or was on Mo or a compound.", "That check is of clean faces. Among spectators only two values were checked, water's binding among O on Ru and CO's barrier to burning among O on Rh (with 0.44 of a layer, against the measured 0.5), and the mean absolute error was 0.18 eV (20% of the mean size) in rev-vdW-DF2, 0.33 (37%) in r²SCAN+rVV10, 0.18 (21%) in optB88-vdW and 0.27 (30%) in RPBE. These are too few for a pass.", "A lower arrangement may exist. A fragment that is no step's reactant has seldom had such a start.", "Of 161 random states and tops on covered faces, a search twice as long from another seed found one lower by over 0.1 eV for 29 (18%), by 1.12 eV at most, and only a higher one for 25. It found one for 1 of the 2 that had none.", "In 14 random cases with no spin in the narrower cells, VASP's r²SCAN+rVV10 gave the saddles' heights over their two ends within 0.008 eV of this program's on average (1.0% of their mean size), and 0.04 eV at worst."], "search": "The learned potential PET-MAD relaxed 64 starts, and then 32 changes to the lowest. Some were set aside, as a spectator broke up (14 starts); a spectator rose out of contact with the slab (2 starts). Another learned potential relaxed the lowest again. DFT relaxed 4 of the proposed structures.", "reaction": "CH4(g) → CH2* + H2(g)", "its_energy_eV": {"covered": {"rev-vdW-DF2": 1.58, "r²SCAN+rVV10": 1.69, "optB88-vdW": 1.66, "RPBE": 2.36, "range": "0.78 eV, 43% of their mean size (0.11 eV without RPBE)", "signs": "agree"}, "clean": {"rev-vdW-DF2": 0.91, "r²SCAN+rVV10": 0.94, "optB88-vdW": 0.91, "RPBE": 1.33}}, "rise_from_the_clean_face_eV": {"rev-vdW-DF2": 0.66, "r²SCAN+rVV10": 0.75, "optB88-vdW": 0.75, "RPBE": 1.03, "range": "0.37 eV, 46% of their mean size (0.09 eV without RPBE)", "signs": "agree"}, "in_rev-vdW-DF2": {"bonded": "C to 2 Rh", "bonded_on_the_clean_face": "C to 1 Rh and 1 Si", "bonds_to_the_slab_Å": {"C1–Rh(s)": [2.08, 2.09]}, "own_bonds_Å": {"C1–H2": 1.1, "C1–H3": 1.09}, "bader_charge_e": -0.26, "bader_charges_e": {"C1": -0.28, "H2": 0.01, "H3": 0.01}, "work_function_eV": {"the_layer_alone": 4.28, "with_it": 4.22}, "wavenumbers_cm-1": "270 388 544 691 733 912 1366 2981 3082", "to_the_nearest_spectators_Å": ["H2–H(l) 1.72", "H2–H(l) 2.14", "H3–H(l) 2.19"], "structure_Å": "C1 0.00 0.00 0.57; H2 -0.37 -0.69 1.35; H3 0.46 0.87 1.05; Rh(s) 1.05 -0.72 -1.08; Rh(s) -1.47 0.29 -0.89; H(l) -1.56 -1.92 1.26; H(l) 0.90 -2.09 2.35; H(l) -1.19 1.54 2.32"}, "run_times": ["a search for a fragment's layers with the learned potential PET-MAD (176 atoms): 6,219 s on 16 vCPUs (AMD EPYC).", "anneals by molecular dynamics, and relaxations with a learned potential, and not DFT (152 atoms): 90 s on one shared H100.", "relaxations with a learned potential, and not DFT, 2 runs (152 to 155 atoms): 1 to 2 s each on one shared H100.", "rev-vdW-DF2 relaxation of a slab in our DFT code, 9 runs (152 to 155 atoms): 104 to 226 s each on 16 vCPUs (AMD EPYC, Intel Xeon).", "rev-vdW-DF2 single point on a slab in our DFT code, with a search for lower electronic states, 3 runs (152 to 155 atoms): 75 to 580 s each on 16 vCPUs (AMD EPYC, Intel Xeon).", "a search for a fragment's poses with the learned potential PET-MAD (99 atoms): 173 s on 16 vCPUs (AMD EPYC).", "a search for a fragment's poses among spectators with the learned potential PET-MAD (155 atoms): 527 s on 16 vCPUs (AMD EPYC).", "r²SCAN+rVV10 single point on a slab in our DFT code, with a search for lower electronic states, 2 runs (152 to 155 atoms): 141 to 194 s each on 16 vCPUs (AMD EPYC).", "optB88-vdW single point on a slab in our DFT code, with a search for lower electronic states, 2 runs (152 to 155 atoms): 62 to 72 s each on 16 vCPUs (Intel Xeon).", "RPBE single point on a slab in our DFT code, with a search for lower electronic states, 2 runs (152 to 155 atoms): 30 to 43 s each on 16 vCPUs (AMD EPYC, Intel Xeon).", "rev-vdW-DF2 force constants of an adsorbate by finite differences in our DFT code (155 atoms): 1,126 s on 16 vCPUs (Intel Xeon)."]}